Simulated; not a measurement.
{"formula": "ThGeO4", "space_group": "I4_1/a", "property": "band gap under pressure", "method": {"name": "r²SCAN, from cells of slightly less and more volume with the shape and atoms relaxed, at 0 K", "program": "dft", "known_error": "In our tests of r²SCAN on nine mostly stiff crystals without moments, the gap's dE/d ln V was on average 1.0 eV from the measured one and its dE/dP 7 meV per GPa, though a soft crystal's error per GPa can be many times that."}, "notes": ["The slopes leave out spin–orbit coupling, which can change them.", "The remaining notes are on the crystal's structure and ground state.", "The gap in r²SCAN is typically 20 to 30% too narrow, by our tests."], "values": {"gap_slope_with_pressure_meV_per_GPa": 34.8, "gap_slope_with_log_volume_eV": -6.55, "least_direct_gap_slope_with_log_volume_eV": -6.55, "hydrostatic_bulk_modulus_GPa": 189}, "measured": ["The measured bulk modulus is 186 GPa, at room temperature, by high-pressure x-ray diffraction, on a powder (Errandonea et al., arXiv:1007.0119, 2010).", "A bulk modulus that is fitted to volumes under pressure depends on how fast the fit lets it rise with pressure, and can be off by several per cent. At room temperature it also tends to lie below its value at 0 K.", "Measured: bulk modulus 186 GPa (powder, synchrotron XRD in diamond-anvil cell).", "Measured: bulk modulus 184 GPa (scheelite)."], "structure": {"origin_choice": 2, "cell": {"a": 5.152, "c": 11.546}, "sites": [["Th", "4a", 0, 0.25, 0.125], ["Ge", "4b", 0, 0.25, 0.625], ["O", "16f", 0.1486, 0.0044, 0.2962]], "relaxed_in": "r²SCAN", "starting_structure": "a calculated one from the Materials Project"}, "ground_state": {"method": "r²SCAN", "program": "dft", "energy_above_hull_meV_per_atom": 0, "band_gap_eV": 4.88, "band_gap_with_spin_orbit_eV": 4.87, "magnetic_order": "none"}, "notes_on_the_results": {"notes": ["With 2% less and more volume (steps of 0.02 in ln V), and the shape and atoms relaxed, the pressure changes by +3.95 and −3.60 GPa, which is a bulk modulus of 189 GPa. Each 1% of volume changes a by 0.29% and c by 0.42%.", "The r²SCAN gap changes by +132 meV when squeezed and by −130 meV when stretched, so dE/d ln V is −6.55 eV and dE/dP is 34.8 meV per GPa.", "The gap stays direct, so the least direct gap has nearly the same slope."]}, "run_times": {"this_property": ["r²SCAN relaxation in a fixed cell, 5 runs (12 atoms, 245 k-points): from 5 s (1 step) to 10 s (4 steps) on 16 vCPUs (AMD EPYC), summing to 40 s.", "r²SCAN single point with band energies, 3 runs (12 atoms, 75 k-points, bands at 24 k-points): 6 to 9 s each on 4 vCPUs (AMD EPYC), summing to 23 s.", "Together these used 12 vCPU-minutes."]}}